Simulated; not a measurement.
{"formula": "Mn3FeP4", "space_group": "Pm", "property": "magnetic ground state among collinear orders", "method": {"name": "r²SCAN", "program": "dft", "known_error": "On metals of V to Ni other than oxides and halides in our tests, it told rightly whether a magnet has a net moment or is an antiferromagnet in 82 of 96, made strong magnets' net moments 14% too large on average, and gave moments to 13 of 22 that have no magnetic order. Its competing phases and elements may have used any of our builds. Put on one zero, their energies agreed within 0.13 meV per atom in nine of ten, but about one magnetic run in fifty ended in another state."}, "notes": ["The moments are spins alone, and a site's is that within a sphere whose radius is about 0.4 of its atom's shortest bond.", "A label such as Mn1 counts that element's sites, in the structure's order.", "r²SCAN puts the magnetic metals Cr, Fe and Co too low in energy beside many of their compounds, so one that has been made can seem unstable, most of all where that element is among its competing phases.", "Plain r²SCAN's moments in the antiferromagnetic metals that we tested were about right where the measured ones are large, but 1 to 2 μB too high where those are about 2 μB or less. Plain r²SCAN also gives moments, small or large, to many metals that have no magnetic order."], "caution": "Some of these results are doubtful; see the notes after them.", "values": {"magnetic_order": "antiferromagnetic", "kind_of_order_is_decided_in_this_method": true, "net_moment_μB_per_formula_unit": 0.0, "site_moments_μB": {"Mn1": [2.0, -2.0], "Mn2": [2.35, -2.35], "Mn3": [1.66, -1.66], "Fe": [1.55, -1.55], "P1": [0.08, -0.08], "P2": [0.04, -0.04], "P3": [0.06, -0.06], "P4": [0.09, -0.09]}, "list_of_orders": [{"order": "the ground state's order (spins opposed in none of the Mn1–Mn2 pairs at 2.63 Å, all of the Fe–Mn3 pairs at 2.66 Å, none of the Mn1–Mn3 pairs at 2.76 Å, none of the Fe–Mn2 pairs at 2.78 Å and none of the Mn2–Mn3 pairs at 4.11 Å)", "energy_meV_per_magnetic_atom": -48}, {"order": "spins opposed in half of the Mn1–Mn2 pairs at 2.63 Å, half of the Fe–Mn3 pairs at 2.66 Å, none of the Mn1–Mn3 pairs at 2.76 Å, none of the Fe–Mn2 pairs at 2.78 Å and all of the Mn2–Mn3 pairs at 4.11 Å", "energy_meV_per_magnetic_atom": -33}, {"order": "spins opposed in half of the Mn1–Mn2 pairs at 2.63 Å, half of the Fe–Mn3 pairs at 2.66 Å, none of the Mn1–Mn3 pairs at 2.76 Å, none of the Fe–Mn2 pairs at 2.78 Å and none of the Mn2–Mn3 pairs at 4.11 Å", "energy_meV_per_magnetic_atom": -30}, {"order": "Fe opposed to Mn (spins opposed in none of the Mn1–Mn2 pairs at 2.63 Å, all of the Fe–Mn3 pairs at 2.66 Å, none of the Mn1–Mn3 pairs at 2.76 Å, all of the Fe–Mn2 pairs at 2.78 Å and none of the Mn2–Mn3 pairs at 4.11 Å) (1.1 μB on Fe)", "energy_meV_per_magnetic_atom": -20}, {"order": "parallel spins (0.8 μB on Fe)", "energy_meV_per_magnetic_atom": 0}, {"order": "spins opposed in all of the Mn1–Mn2 pairs at 2.63 Å, none of the Fe–Mn3 pairs at 2.66 Å, none of the Mn1–Mn3 pairs at 2.76 Å, none of the Fe–Mn2 pairs at 2.78 Å and all of the Mn2–Mn3 pairs at 4.11 Å", "energy_meV_per_magnetic_atom": 10.1}]}, "structure": {"cell": {"a": 5.198, "b": 3.183, "c": 5.83, "beta": 90.17}, "sites": [["Mn", "1a", 0, 0, 0], ["Mn", "1a", 0.4984, 0, 0.0947], ["Mn", "1b", 0.0085, 0.5, 0.6057], ["Fe", "1b", 0.5082, 0.5, 0.4905], ["P", "1a", 0.3099, 0, 0.7199], ["P", "1a", 0.8126, 0, 0.3755], ["P", "1b", 0.1856, 0.5, 0.2356], ["P", "1b", 0.6943, 0.5, 0.8642]], "relaxed_in": "r²SCAN", "starting_structure": "a calculated one from the Materials Project"}, "ground_state": {"method": "r²SCAN", "program": "dft", "energy_above_hull_meV_per_atom": 4}, "notes_on_the_results": {"notes": ["By their coarse meshes of k-points, the list's energies can be several meV off.", "Spins are parallel out to 2.67 Å, and opposed in all of the Fe–Mn3 pairs at 2.68 Å and in none of the Mn1–Mn3 pairs at 2.80 Å.", "This is the lowest state found from 45 collinear starts. The list's distances and energies, per Mn or Fe atom, are from rougher runs with fewer k-points, on the structure relaxed from parallel spins. With the two compared states relaxed and with the full k-points, this state lies 53 meV per Mn or Fe atom below parallel spins. The list leaves out further states, from −4.6 up."]}}